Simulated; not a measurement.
{"property": "capture of carriers at a defect's level", "host": "zinc-blende InP", "formula": "InP", "space_group": "F-43m", "defect": "Sb on a site of In", "symbol": "Sb_In", "level": "(+2/+1)", "series": ["Capture at the levels of Sb_In in zinc-blende InP", "Capture at the (+2/+1) level of Sb_In in zinc-blende InP, alone and with a neighbouring defect", "Capture at the (+2/+1) level of defects on a site of In in zinc-blende InP", "Capture at the (+2/+1) level of Sb on a cation's site, in several hosts"], "method": "Every value is calculated by DFT, and not measured, in our plane-wave PAW DFT code. Each is under its method's name: the screened hybrid HSE06; DD-r²SCAN, which is r²SCAN with a share of 1/ε∞ = 0.103 of unscreened exact exchange; the middle-range hybrid HISS; or plain r²SCAN, whose gap is too narrow. The cell has 216 sites, on r²SCAN's lattice, with one mean-value k-point and smooth cutoffs centred on 300 eV (HSE06 and HISS) and 360 eV (DD-r²SCAN and r²SCAN). Each charge's start came from a search of many sites, shapes and spins in r²SCAN and HSE06. HSE06 relaxed those starts. To find two states that a downhill path joins, one charge's structure is then given the other charge and relaxed. Each method relaxed both states at those spins, and followed each along the line through the minima, with closed shells kept unpolarised. Lower electronic states were searched for at both minima's structures, and not at the other points. The points take a looser SCF tolerance than the default, which moved a test's energy by under 0.2 meV. Where the carrier leaves its orbital on the defect, the difference of the two curves is extended as a straight line. Levels have Kumagai and Oba's correction (Phys. Rev. B 89, 195205), and count from that method's own band edges. The ions beyond the cell are added, as a second vibration that a point charge displaces, to the relaxation energies, Huang–Rhys factors, light, barriers and cross-sections. Cross-sections follow Alkauskas, Yan and Van de Walle (Phys. Rev. B 90, 075202), on each method's anharmonic curves. All take HSE06's electron–phonon coupling with the bands within 26 meV of the edge, uncorrected for the cell's charge, and a point charge's Sommerfeld factor at HSE06's harmonic mean mass. That analysis is by our own code. There is no spin–orbit coupling, dispersion term, vibrational entropy or narrowing of the gap by vibrations.", "lab_check": {"result": "This kind missed most of the marks that were set before it was compared with measurements. Only its levels passed. The figures are HSE06's, mostly for Si, Ge and GaN, and no gate oxide or silicon nitride was checked.", "levels": "Passed in HSE06 and DD-r²SCAN, and missed in the other two. 55 of 57 were found, and missed by 0.13 eV on average (10% of the gap), and by up to 0.67. DD-r²SCAN's missed by 0.13, HISS's by 0.18 and r²SCAN's by 0.28. Differences within a host missed by 0.14 eV, which is 90% of their mean size, though those over 0.2 eV had the right sign in 93% of pairs. The only three in oxides (Ga₂O₃ and ZnO) were all about 0.4 eV too shallow (34 to 71% of their depth). HSE06's gaps of GaN and AlN are 8% too narrow, and the other hybrids' 5 to 16% too wide. Oxides' gaps may be further off.", "relaxation_energies": "Missed. 20 were too large by 0.17 eV on average (53% of the measured mean), as an offset and not a factor, and the other hybrids' were larger still. In GaN about 0.07 eV of that comes from how the measured ones are defined. Changes within a host were good to 28%, and those over 0.1 eV had the right sign in 96% of pairs. Ten phonon energies were 37% too low, largely as they leave out the ions beyond the cell.", "light": "Missed. All 16 energies were too low, by 0.45 eV on average (17%; DD-r²SCAN's missed by 12% and HISS's by 11%) and by up to 1.3 in ZnO, though changes over 0.2 eV within a host all had the right sign. Ten widths in GaN were within 11% on average, but their order was unreliable.", "cross_sections": "Missed badly. 30 of 44 got a value. The 16 that release under three times their relaxation energy were off by a median factor of 10, and by up to 10⁵. The other 14 were off by a median factor of about 6,000, and by up to 10¹⁰ or more, nearly all too low, as were all 7 at attractive centres.", "barriers": "Missed. The cross-sections' own had a value for only 11, which missed by 0.02 eV on average, or as much as their size. Of the 16 classical barriers on the curves, 8 were under 0.1 eV, and the rest were 0.12 to 2.3 eV. So a high barrier or a small cross-section here doesn't show that the real capture is slow."}, "known_error": "A random sample, of 69 levels of 25 defects, was repeated in HSE06 in a cell about twice as large, at one k-point. In gaps over 2 eV the levels moved by 0.3% of the gap on average, the relaxation energies by 1.5% of their mean and the barriers by 5% of theirs. In narrower gaps those were 1.3%, 7% and 27%, the last mostly in a few cases. Cross-sections typically moved under twofold, but at worst by over 10⁵ (in Ge). By the later, fuller set of those repeats, about one in nine distances between the minima, and one in seven Huang–Rhys factors, moved by 10% or more. Searching 26 crossings in all coordinates changed their barriers by about 20% of their mean, and lowered 5 by over 0.1 eV. In a small cell, VASP's HSE06 repeated 172 sums of the two relaxation energies to 0.3% of their mean in the wider gaps, and to 0.5% in the narrower. In one more it ended in another electronic state, and was 55% higher. A barrier that rests on an extended curve is rough. Searching 47 defects again, with three times the random moves, found a state that was over 0.1 eV lower at 5 of their 154 stable charges (3%), all in oxides.", "definitions": "Q is the mass-weighted distance along the straight line from the higher charge's minimum (x = 0) to the lower's (x = 1). A charge's relaxation energy is its energy at the other's structure above its own minimum. Its phonon energy is from the cell's curvature along Q about that minimum, and its Huang–Rhys factor counts the phonons in its relaxation. A barrier on the curves is the least classical energy at which the two states meet, with the carrier at its band's edge. Tunnelling or a crossing off the line can make a real activation energy far lower, and a repulsive centre's field adds to it. Marcus's is (released − λ)²/4λ, for the mean relaxation energy λ, where the two are within twofold. A capture is inverted if it releases more than the final charge's relaxation energy. Light's energies are vertical ones, between the level and that band's edge. They're given where they lie in the gap and both charges keep the carrier on the defect, and don't show that it glows. A width is at half height, for a Gaussian. It takes one vibration along the line for all those in the cell, and so is narrower than they would give wherever soft and stiff ones both take part. A cross-section is for direct capture by many phonons alone, into one final structure, and is the coefficient over √(3kT/m), with the density-of-states mass. It leaves out capture through excited or hydrogen-like states, other vibrations, Auger capture and light, so a real one can be far larger. The carrier is taken to be in its band, though many oxides trap holes by themselves. A host's atom between the sites, with an empty site beside it, has sometimes just swung aside by about 1 Å, with its bonds whole. A small v is a vacancy.", "notes_with_values_in_HSE06_unless_they_name_another_method": ["Some of these results are doubtful; see the notes after them."], "band_gap_eV": {"HSE06": 1.35, "DD-r²SCAN": 1.48, "HISS": 1.73, "r²SCAN": 1.03}, "level_above_valence_band_eV": {"HSE06": 0.86, "DD-r²SCAN": 0.83, "HISS": 1.09, "r²SCAN": 0.55}, "distance_between_the_minima_u½Å": {"HSE06": 1.87, "DD-r²SCAN": 1.9, "HISS": 1.92, "r²SCAN": 1.85}, "longest_move_of_an_atom_Å": {"HSE06": 0.11, "DD-r²SCAN": 0.11, "HISS": 0.12, "r²SCAN": 0.11}, "part_of_each_relaxation_energy_from_ions_beyond_the_cell_eV": 0.03, "states": [{"charge": 2, "net_spin_μB": 0, "structure_in_HSE06": "One Sb lies on a 4-fold site of In, with 4 P at 2.52 Å.", "relaxation_energy_eV": {"HSE06": 0.27, "DD-r²SCAN": 0.28, "HISS": 0.31, "r²SCAN": 0.25}, "phonon_energy_meV": {"HSE06": 25, "DD-r²SCAN": 25, "HISS": 26, "r²SCAN": 24}, "Huang_Rhys_factor": {"HSE06": 10.0, "DD-r²SCAN": 11.0, "HISS": 11.0, "r²SCAN": 9.9}}, {"charge": 1, "net_spin_μB": 1, "structure_in_HSE06": "One Sb lies on a 4-fold site of In, with 4 P at 2.61 to 2.62 Å.", "relaxation_energy_eV": {"HSE06": 0.27, "DD-r²SCAN": 0.28, "HISS": 0.31, "r²SCAN": 0.25}, "phonon_energy_meV": {"HSE06": 24, "DD-r²SCAN": 24, "HISS": 25, "r²SCAN": 23}, "Huang_Rhys_factor": {"HSE06": 11.0, "DD-r²SCAN": 11.0, "HISS": 12.0, "r²SCAN": 10.0}}], "electron_capture": {"reaction": "Sb_In(+2) + e⁻ → Sb_In(+1)", "centre": "attractive", "energy_released_eV": {"HSE06": 0.49, "DD-r²SCAN": 0.65, "HISS": 0.64, "r²SCAN": 0.48}, "barrier_rests_on_an_extended_curve_in": "HSE06, DD-r²SCAN, HISS and r²SCAN", "barrier_on_the_curves_eV": {"HSE06": 0.05, "DD-r²SCAN": 0.13, "HISS": 0.1, "r²SCAN": 0.05}, "Marcus's_barrier_eV": {"HSE06": 0.04, "DD-r²SCAN": 0.12, "HISS": 0.09, "r²SCAN": 0.05}, "emitted_light_eV": {"HSE06": 0.22, "DD-r²SCAN": 0.37, "HISS": 0.32, "r²SCAN": 0.22}, "its_width_at_0_K_eV": {"DD-r²SCAN": 0.2, "HISS": 0.21}, "absorbed_light_that_frees_the_carrier_eV": {"HSE06": 0.76, "DD-r²SCAN": 0.93, "HISS": 0.94, "r²SCAN": 0.73}, "direct_multiphonon_cross_section_at_300_K_cm²": {"HSE06": 2.7e-13, "DD-r²SCAN": 3e-14, "HISS": 7.1e-14, "r²SCAN": 2.4e-13}, "its_range_among_the_hybrids_in_decades": 1.0, "in_HSE06": {"coupling_eV_per_u½Å": 0.083, "coupling_taken_at": "Sb_In(+1)", "Sommerfeld_factor_at_300_K": 7.3, "coefficient_at_300_K_cm³_per_s": 1.1e-05, "cross_section_cm²": {"150 K": 2.9e-13, "450 K": 2.5e-13}, "its_activation_energy_near_300_K_eV": 0.0}}, "hole_capture": {"reaction": "Sb_In(+1) + h⁺ → Sb_In(+2)", "centre": "repulsive", "energy_released_eV": {"HSE06": 0.86, "DD-r²SCAN": 0.83, "HISS": 1.09, "r²SCAN": 0.55}, "barrier_on_the_curves_eV": {"HSE06": 0.39, "DD-r²SCAN": 0.33, "HISS": 0.61, "r²SCAN": 0.1}, "Marcus's_barrier_eV": {"HSE06": 0.32, "DD-r²SCAN": 0.27, "HISS": 0.5, "r²SCAN": 0.09}, "emitted_light_eV": {"HSE06": 0.59, "DD-r²SCAN": 0.55, "HISS": 0.79, "r²SCAN": 0.3}, "its_width_at_0_K_eV": {"HSE06": 0.19, "DD-r²SCAN": 0.19, "HISS": 0.21, "r²SCAN": 0.18}, "absorbed_light_that_frees_the_carrier_eV": {"HSE06": 1.13, "DD-r²SCAN": 1.11, "HISS": 1.4, "r²SCAN": 0.81}, "doubts_on_the_cross_section": "In HSE06 the capture releases over three times its relaxation energy, where one vibration gives far too little, and other routes usually take over. The coupling along the line is very weak, as it is where symmetry forbids it, so other vibrations, or a band just past the edge, may carry the capture. With the coupling at Sb_In(+1) instead, HSE06 gives 4.1e-23 cm².", "direct_multiphonon_cross_section_at_300_K_cm²": {"HSE06": 4.7e-22, "DD-r²SCAN": 1.8e-21, "HISS": 2.1e-24, "r²SCAN": 6.2e-19}, "its_range_among_the_hybrids_in_decades": 2.9, "in_HSE06": {"coupling_eV_per_u½Å": 0.0014, "coupling_taken_at": "Sb_In(+2)", "Sommerfeld_factor_at_300_K": 0.081, "coefficient_at_300_K_cm³_per_s": 6.6e-15, "cross_section_cm²": {"150 K": 5.5e-24, "450 K": 7.5e-21}, "its_activation_energy_near_300_K_eV": 0.18}}, "agreement_between_methods": {"the_level_lies": {"in the gap's upper half": "HSE06, DD-r²SCAN, HISS and r²SCAN"}, "the_lower_barrier_on_the_curves_is": {"the electron's": "HSE06, DD-r²SCAN, HISS and r²SCAN"}, "the_electron's_capture_is": {"inverted": "HSE06, DD-r²SCAN, HISS and r²SCAN"}, "the_hole's_capture_is": {"inverted": "HSE06, DD-r²SCAN, HISS and r²SCAN"}, "range_of_λ_among_the_hybrids_as_percent_of_its_mean": 13}, "atoms_in_HSE06": {"orbital_that_takes_the_carrier": "By Löwdin's projections at x = 0.5 and one k-point, which can make like atoms differ, it has 19% on Sb1 (mostly s), 14% on P1 (mostly p), 14% on P2 (mostly p), 14% on P3 (mostly p) and 12% on P4 (mostly p), and 6% on the half of the atoms that is furthest from the defect.", "bonds_and_near_distances_that_change_most_Å_from_+2_to_+1": ["P2–Sb1 2.523 → 2.625", "P1–Sb1 2.523 → 2.625", "P3–Sb1 2.523 → 2.624", "P4–Sb1 2.524 → 2.607", "In2–P1 2.637 → 2.584", "P2–In1 2.637 → 2.584"], "columns": "atom | place at x = 0, in Å from the defect's middle | move to x = 1, in Å | moments at x = 0 and 1, in μB | Bader charges likewise", "nearest_atoms": ["Sb1 | 0.00 0.00 0.00 | 0.01 -0.01 0.01 | 0.00 0.10 | 0.86 0.83", "P1 | -1.45 -1.46 1.46 | -0.07 -0.06 0.06 | 0.00 0.16 | -0.83 -0.88", "P2 | 1.46 -1.46 -1.45 | 0.06 -0.06 -0.07 | 0.00 0.16 | -0.83 -0.88", "P3 | 1.46 1.45 1.46 | 0.06 0.07 0.06 | 0.00 0.16 | -0.83 -0.88", "P4 | -1.46 1.46 -1.46 | -0.04 0.04 -0.04 | 0.00 0.13 | -0.83 -0.89", "In1 | -0.06 -2.98 -2.98 | 0.03 -0.01 -0.01 | 0.00 0.01 | 0.99 0.98", "In2 | -2.98 0.06 2.98 | -0.01 -0.03 0.01 | 0.00 0.01 | 0.99 0.98"]}, "curves_in_HSE06": {"columns": "x | Q in u½Å | the cell's energy in eV above its own minimum, of Sb_In(+2) | of Sb_In(+1). Brackets mark a point that the curve leaves out, as one charge's electrons are changing their state there or before it, and a dash one that wasn't obtained.", "points": ["-2.80 | -5.23 | 2.631 | –", "-2.13 | -3.98 | 1.427 | –", "-1.45 | -2.72 | 0.624 | (1.347)", "-0.74 | -1.39 | 0.153 | (0.728)", "0.00 | 0.00 | 0.000 | 0.243", "0.25 | 0.47 | 0.016 | 0.136", "0.50 | 0.94 | 0.063 | 0.060", "0.75 | 1.40 | 0.139 | 0.015", "1.00 | 1.87 | 0.243 | 0.000", "1.76 | 3.30 | 0.716 | 0.135", "2.62 | 4.89 | 1.494 | 0.588", "3.52 | 6.59 | 2.569 | 1.386", "4.50 | 8.42 | (3.922) | 2.585"]}, "host_crystal": {"primitive_cell_Å": ["2.9534 -2.9534 0.0000", "-2.9534 0.0000 -2.9533", "2.9534 2.9534 0.0000"], "supercell_matrix": [[-3, -6, -3], [-3, 0, 3], [-3, 0, -3]], "nearest_image_Å": 17.7, "means_over_directions_in_r²SCAN": {"optical_permittivity": 9.74, "static_permittivity": 12.7, "mean_longitudinal_optical_phonon_meV": 42}, "masses_of_one_band_and_valley_in_HSE06": {"electron": {"density_of_states": 0.081, "harmonic_mean": 0.081}, "hole": {"density_of_states": 0.68, "harmonic_mean": 0.17}}}, "notes_on_the_results": {"notes_with_values_in_HSE06_unless_they_name_another_method": ["In this host bonds that should be equal can come out slightly unequal. "]}, "run_times": ["HSE06 relaxation and search for lower electronic states in our DFT code, 3 runs (216 atoms): 27 to 34 s each on one H100.", "HSE06 in our DFT code: both charges' relaxations, the points of both curves, and the searches for lower electronic states (216 atoms): 253 s on one H100.", "HSE06 relaxation of the perfect supercell, and band edges in the primitive cell, in our DFT code (216 atoms): 16 s on one H200.", "HSE06 electron–phonon couplings with the band edges in our DFT code (216 atoms): 204 s on one H100.", "DD-r²SCAN in our DFT code: both charges' relaxations, the points of both curves, and the searches for lower electronic states (216 atoms): 330 s on one H100.", "DD-r²SCAN relaxation of the perfect supercell, and band edges in the primitive cell, in our DFT code (216 atoms): 21 s on one H200.", "HISS in our DFT code: both charges' relaxations, the points of both curves, and the searches for lower electronic states (216 atoms): 284 s on one H100.", "HISS relaxation of the perfect supercell, and band edges in the primitive cell, in our DFT code (216 atoms): 27 s on one H200.", "r²SCAN in our DFT code: both charges' relaxations, the points of both curves, and the searches for lower electronic states (216 atoms): 2,105 s on 32 vCPUs (AMD EPYC 9755).", "r²SCAN relaxation of the perfect supercell, and band edges in the primitive cell, in our DFT code (216 atoms): 27 s on 32 vCPUs (AMD EPYC)."]}